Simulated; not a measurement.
{"formula": "BNH3F3", "space_group": "Pbca", "property": "relaxed structure and formation energy", "method": {"name": "r²SCAN+rVV10", "program": "dft", "known_error": "On molecular and organic crystals with hydrogen in our tests, none with a Hubbard U, it put 14 formation energies 0.1 eV per atom below their measured enthalpies, and made volumes 5% too small, on average. Its competing phases and elements may have used any of our builds. Put on one zero, their energies agreed within 0.13 meV per atom in nine of ten, but about one magnetic run in fifty ended in another state."}, "notes": ["The hull is built from a list of measured and predicted phases of these elements, in the same method. Most of those were relaxed by a learned potential and then loosely by DFT, which in a few left the potential's cell as it was.", "The formation energy leaves out zero-point energy, which matters with so much hydrogen, and in our tests those of compounds rich in N–H bonds lay 0.06 to 0.19 eV per atom below their measured enthalpies.", "The cohesive energy is relative to free atoms, and not to free molecules.", "A label such as H1 counts that element's sites, in the structure's order.", "Our list of phases has no other structure of this formula, so none was compared.", "In a crystal of molecules, the gap in r²SCAN+rVV10 was typically 35 to 45% narrower than by G₀W₀ in our tests."], "values": {"formation_energy_eV_per_atom": -1.88, "energy_above_hull_meV_per_atom": 0, "cohesive_energy_eV_per_atom": 4.48, "band_gap_eV": 8.62, "gap_is_direct": true, "least_direct_gap_eV": 8.62, "density_g_per_cm3": 2.03, "volume_Å3_per_atom": 8.65, "magnetic_order": "none", "dimensions_of_bonding": 0, "is_polar": false, "nearest_neighbours_Å": {"N–H": 1.02, "B–F": 1.39}, "neighbours": {"B": "3 F (1 at 1.39 and 2 at 1.40 Å) and 1 N at 1.57 Å", "N": "3 H at 1.02 Å and 1 B at 1.57 Å", "H1 and H3": "1 N at 1.02 Å, facing 1 F at 1.92 to 1.98 Å (N–H···F 154 to 178°)", "H2": "1 N at 1.02 Å, facing 1 F at 2.01 Å (N–H···F 153°)", "F1, F2 and F3": "1 B at 1.39 to 1.40 Å"}, "lowest_mixture_of_other_formulas": [{"formula": "NH4BF4", "space_group": "Pnma", "share_of_atoms": 0.938, "formation_energy_eV_per_atom": -1.911, "structure_is_from": "the Materials Project"}, {"formula": "BN", "space_group": "P6_3/mmc", "share_of_atoms": 0.062, "formation_energy_eV_per_atom": -1.409, "structure_is_from": "the Materials Project"}], "energy_above_that_mixture_meV_per_atom": 0}, "measured": ["Measured at an unlisted temperature: a = 8.005 Å, b = 9.243 Å and c = 8.073 Å (Göbbels and Meyer, Zeitschrift für anorganische und allgemeine Chemie 628, 1799, 2002; COD 1534628). The relaxed volume is 7.3% smaller. In the measured cell, the relaxed fractional coordinates put every atom but H within 0.10 Å of its measured place, and every H within 0.20 Å. A measured place of H is often rough, above all where it was found with X-rays, which hardly see H and put it too near the atom that it is bonded to.", "Measured: density 1.85 g/cm³.", "Measured: density 1.86 g/cm³ (298 K).", "Measured: formation enthalpy -1353.9 kJ/mol (single crystal, 298 K).", "Measured: volume 9.70 Å³/atom (diffraction).", "Measured: volume 9.33 Å³/atom (diffraction)."], "structure": {"cell": {"a": 7.814, "b": 9.075, "c": 7.811}, "sites": [["B", "8c", 0.1019, 0.1723, 0.1636], ["N", "8c", 0.2349, 0.0913, 0.0462], ["H", "8c", 0.1443, 0.5912, 0.0966], ["H", "8c", 0.202, -0.0161, 0.0256], ["H", "8c", 0.2423, 0.1404, 0.9287], ["F", "8c", 0.0552, 0.6746, 0.4215], ["F", "8c", 0.086, 0.0945, 0.317], ["F", "8c", 0.1596, 0.185, 0.6951]], "relaxed_in": "r²SCAN+rVV10", "before_relaxation": {"source": "a measured one from the Crystallography Open Database", "space_group": "Pbca", "cell": {"a": 8.005, "b": 9.243, "c": 8.073}, "sites": [["B", "8c", 0.1057, 0.1702, 0.1605], ["N", "8c", 0.2393, 0.0928, 0.0471], ["H", "8c", 0.159, 0.591, 0.091], ["H", "8c", 0.212, 0.003, 0.03], ["H", "8c", 0.248, 0.137, 0.948], ["F", "8c", 0.0455, 0.6711, 0.4241], ["F", "8c", 0.0899, 0.0917, 0.3065], ["F", "8c", 0.1603, 0.1907, 0.6932]]}}, "notes_on_the_results": {"notes": ["DFT reaches this structure both by itself and after a learned potential has taken the relaxation's first steps. No distortion of lower symmetry was looked for, except any that an order of spins or orbitals brings, so the crystal may be unstable against one.", "Its volume ends 7% smaller than in the measured structure from which it began. The calculation leaves out thermal and zero-point expansion.", "The strongest bonds, judged by their lengths, form separate BNH₃F₃ groups, and the shortest contact between those is H–F at 1.92 Å. Between atoms other than H it is N–F at 2.83 Å.", "The formation energy is relative to α-rhombohedral B, N₂ molecules, H₂ molecules and F₂ molecules.", "The relaxed crystal is itself among the listed phases, one from the Materials Project, and the Materials Project or the COD lists a sample in its space group.", "No moments survive from a start with parallel spins.", "The band gap is direct, at Γ."]}, "run_times": {"relaxation_and_ground_state": ["The learned potential PET-MAD, first guess at the structure, which DFT may not use (64 atoms): 17 s on 4 vCPUs (AMD EPYC).", "r²SCAN+rVV10 single point, 2 runs (64 atoms, 3×3×3 k-mesh, spin-polarised): 13 to 14 s each on 16 vCPUs (AMD EPYC).", "r²SCAN+rVV10 relaxation, 4 runs (64 atoms): from 12 s (3×3×3 k-mesh, 3 steps) to 18 s (3×3×3 k-mesh, 10 steps) on 16 vCPUs (AMD EPYC), summing to 61 s.", "r²SCAN+rVV10 single point with band energies, 2 runs (64 atoms, 3×3×3 k-mesh): 7 s (bands at 4 k-points) and 13 s (bands at 42 k-points) on 16 vCPUs (AMD EPYC).", "Together these used 30 vCPU-minutes."]}}